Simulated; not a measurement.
{"formula": "BaCaAg4", "space_group": "P6/mmm", "property": "orbital make-up of the electronic states", "method": {"name": "r²SCAN, with Löwdin's projections of the states", "program": "our DFT code", "known_error": "In our tests on 61 crystals, our DFT code and VASP agreed within 0.05 eV on a centre and 1 point on a share nine times in ten, but another choice of orbitals often changes a share by 10 to 60% of itself, and typically moves a centre by 0.1 eV, or by 0.3 for an early metal's d and 0.7 for a metal's p."}, "notes": ["Our DFT code projects the states on free atoms' orbitals, made orthogonal by Löwdin's method, and our own script averages over energy, so counts and shares are approximate.", "A shell's centre is the mean energy of the middle 80% of its filled states, over all its element's atoms, and its marks are the means around their 10% and 90% points. Its count includes its share of the bonds, so a formally empty shell has one too.", "Energies are from the Fermi level, and states are counted down to −12 eV, or −17 for Ba 5p. A shell may have gaps between its marks, so its centre is a mean and needn't be a level. Weight in a distant band can pull a mark far out, and the centre too.", "Densities of states are of both spins, and are converged to about 5%, except beside narrow peaks and in dips. Those at the Fermi level are averaged over about 0.1 eV, so beside a steep edge they take in its tail.", "The empty d shells of Ba and Ca are projected on for the shares, and not for the counts.", "The d shells of Ba and Ca are wide enough to take in part of the neighbours' states, so their weight at the Fermi level can be too high.", "These states are calculated without spin–orbit coupling, which would split Ba 5p."], "caution": "Some of these results are doubtful; see the notes after them.", "values": {"filled_shells": {"Ba 5p": {"electrons_per_atom": 6.0, "centre_eV": -14.25, "lower_mark_eV": -14.3, "upper_mark_eV": -14.2}, "Ag 4d": {"electrons_per_atom": 9.9, "centre_eV": -4.92, "lower_mark_eV": -5.7, "upper_mark_eV": -4.0}}, "states_at_the_fermi_level_per_eV_per_atom": 0.3, "mean_states_per_eV_per_atom_in_ranges_from_the_fermi_level": {"−1.5 to 0 eV": 0.31, "−0.3 to 0 eV": 0.31, "0 to 0.3 eV": 0.39, "0 to 1.5 eV": 0.68}, "shares_at_the_fermi_level_percent": {"Ba 5d": 27, "Ca 3d": 15, "Ag 4d": 4, "the rest": 54}, "states_at_the_fermi_level_per_eV_per_atom_of_its_element": {"Ba 5d": 0.49, "Ca 3d": 0.27, "Ag 4d": 0.02}}, "structure": {"cell": {"a": 4.808, "c": 7.921}, "sites": [["Ba", "1a", 0, 0, 0], ["Ca", "1b", 0, 0, 0.5], ["Ag", "4h", "1/3", "2/3", 0.3006]], "relaxed_in": "r²SCAN", "starting_structure": "a calculated one from the Alexandria database"}, "ground_state": {"method": "r²SCAN", "program": "our DFT code", "energy_above_hull_meV_per_atom": 0, "magnetic_order": "none"}, "notes_on_the_results": {"notes": ["Within 1.5 eV of the Fermi level the density of states, per eV and atom and averaged over about 0.1 eV, is highest (1.15) at +1.15 eV. Within 1.5 eV of the Fermi level it is lowest (0.27) at the lower end of that range.", "The rest of the states lies in shells that aren't named, such as most elements' outer s, or in no orbital, as between the atoms. At the Fermi level it is so large that the named shells are a poor description. Most metals' empty p shells aren't projected on, so their neighbours' counts and shares take in part of that weight."]}, "run_times": {"this_property": ["Our DFT code, r²SCAN single point with density of states, 2 runs (6 atoms, 405 k-points, 2,304-point k-mesh for the density of states): 26 to 29 s each on 4 vCPUs (AMD EPYC).", "Of these, the runs added for the analysis of the shells (methods run: r²SCAN) used 1.7 vCPU-minutes.", "Of these, the runs added for the analysis of the Fermi level (methods run: r²SCAN) used 1.9 vCPU-minutes.", "A calculation may also rest on runs that weren't added for it."]}}